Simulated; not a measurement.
{"formula": "TiS2", "space_group": "R-3m", "property": "core-level binding energy in X-ray photoemission", "of": {"line": "S 2p3/2"}, "method": {"name": "HSE06 without the valence electrons' spin–orbit coupling, with a core electron taken out of one atom in a supercell of 48 atoms, and the valence electrons relaxed (ΔSCF)", "program": "dft", "known_error": "In our tests without moments, this calculation in HSE06 missed 25 measured lines of B to Ti by 0.45 eV on average, mostly on the low side."}, "notes": ["The hole leaves the supercell charged. The DFT code adds 0.16 eV for its periodic images, with the electrons' permittivity of 5.8 to 18.6 that it gives in r²SCAN.", "Counted from the valence band's top, an energy tells as much of that top as of the atom's charge, and a spectrum that is counted from the Fermi level would lie higher.", "The energies are the calculation's own, with no measured line to set their scale. In the supercell, the DFT code's search for a lower state of the electrons was off. Satellites, vibrations and surfaces are left out."], "caution": "The crystal's structure or ground state is in some doubt; see the notes after the results.", "structure": {"cell": {"a": 3.41, "c": 18.91}, "sites": [["Ti", "3a", 0, 0, 0], ["S", "6c", 0, 0, 0.4076]], "relaxed_in": "r²SCAN+rVV10", "starting_structure": "a calculated one from the Materials Project"}, "values": {"binding_energy_from_the_valence_band_top_eV": 160.42, "counted_from": "the valence band's top"}, "ground_state": {"method": "r²SCAN+rVV10", "program": "dft", "energy_above_hull_meV_per_atom": 27, "magnetic_order": "none"}, "notes_on_the_results": {"notes": ["The same calculation in plain r²SCAN gives 162.59 eV. Part of that difference is the core's own, and alike in all of the element's crystals.", "The remaining notes are on the crystal's structure and ground state.", "The crystal's relaxation moved far from the starting structure.", "The crystal lies 27 meV per atom above another structure of this formula, one from the Materials Project in space group P-3m1.", "In r²SCAN+rVV10, a gap as narrow as this crystal's is often half the real one, or less."]}, "run_times": {"this_property": ["HSE06 single point (3 atoms, 128 k-points): 3 s on 16 vCPUs (AMD EPYC).", "r²SCAN DFPT permittivity and Born charges with their ground state (3 atoms, 500 k-points, 1,372-point k-mesh for the density and further k-points of its own for the field's response): 28 s on 4 vCPUs (AMD EPYC).", "pydefect, image-charge correction: 2 s on 4 vCPUs (Intel Xeon).", "HSE06 ΔSCF core-level binding energy from a ground state and a spin-polarised core-hole run (48 atoms, 2×2×2 k-mesh): 8.5 min on 32 vCPUs (AMD EPYC).", "r²SCAN+rVV10 single point (3 atoms, 128 k-points): 3 s on 4 vCPUs (AMD EPYC).", "r²SCAN single point (3 atoms, 128 k-points): 2 s on 4 vCPUs (AMD EPYC).", "r²SCAN ΔSCF core-level binding energy from a ground state and a spin-polarised core-hole run (48 atoms, 2×2×2 k-mesh): 40 s on 16 vCPUs (AMD EPYC).", "Together these used 4.7 vCPU-hours."]}}